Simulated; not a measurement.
{"formula": "Pd2Cu5Ag", "space_group": "I4/mmm", "property": "relaxed structure and formation energy", "method": {"name": "r²SCAN", "program": "dft", "known_error": "On alloys and other crystals with few anions or none in our tests, it missed measured formation enthalpies by 0.05 eV per atom and volumes by 1.5% on average. Its competing phases and elements may have used any of our builds. Put on one zero, their energies agreed within 0.13 meV per atom in nine of ten, but about one magnetic run in fifty ended in another state."}, "notes": ["A learned potential took the relaxation's first steps, and DFT finished it. No distortion of lower symmetry was looked for, except any that an order of spins or orbitals brings, so the crystal may be unstable against one.", "The hull is built from a list of measured and predicted phases of these elements, in the same method. Most of those were relaxed by a learned potential and then loosely by DFT, which in a few left the potential's cell as it was.", "In our tests the cohesive energies of 22 transition metals missed by 0.4 eV per atom on average, and a compound carries its elements' errors in proportion.", "The states at the Fermi level are averaged over about 0.1 eV.", "A label such as Cu1 counts that element's sites, in the structure's order.", "The formation energy is relative to fcc Pd (ferromagnetic in r²SCAN, unlike the real metal; the moments lower that metal by about 10 meV per Pd atom), fcc Cu and fcc Ag.", "Our list of phases has no other structure of this formula, so none was compared."], "structure": {"cell": {"a": 5.408, "c": 7.182}, "sites": [["Pd", "4c", 0, 0.5, 0], ["Cu", "2a", 0, 0, 0], ["Cu", "8f", 0.25, 0.25, 0.25], ["Ag", "2b", 0, 0, 0.5]], "relaxed_in": "r²SCAN", "before_relaxation": {"source": "a calculated one from the Alexandria database", "space_group": "I4/mmm", "cell": {"a": 5.511, "c": 7.186}, "sites": [["Pd", "4c", 0, 0.5, 0], ["Cu", "2a", 0, 0, 0], ["Cu", "8f", 0.25, 0.25, 0.25], ["Ag", "2b", 0, 0, 0.5]]}}, "values": {"formation_energy_eV_per_atom": -0.045, "energy_above_hull_meV_per_atom": 52, "cohesive_energy_eV_per_atom": 3.86, "band_gap_eV": 0.0, "states_at_fermi_level_per_eV_per_atom": 0.31, "unenhanced_sommerfeld_coefficient_mJ_per_K2_per_mol_of_atoms": 0.74, "density_g_per_cm3": 10.09, "volume_Å3_per_atom": 13.13, "magnetic_order": "none", "dimensions_of_bonding": 3, "is_polar": false, "nearest_neighbours_Å": {"Cu–Ag": 2.62, "Cu–Cu": 2.62, "Pd–Cu": 2.62}, "neighbours": {"Pd": "10 Cu (8 at 2.62 and 2 at 2.70 Å) and 2 Ag at 2.70 Å [cuboctahedron]", "Cu1": "8 Cu at 2.62 Å and 4 Pd at 2.70 Å [cuboctahedron]", "Cu2": "4 Pd at 2.62 Å, 6 Cu (2 at 2.62 and 4 at 2.70 Å) and 2 Ag at 2.62 Å [cuboctahedron]", "Ag": "8 Cu at 2.62 Å and 4 Pd at 2.70 Å [cuboctahedron]"}, "shortest_distances_of_other_pairs_Å": {"Pd–Pd": 3.59}, "lowest_mixture_of_other_formulas": [{"formula": "PdCu3", "space_group": "P4/mmm", "share_of_atoms": 0.833, "formation_energy_eV_per_atom": -0.102, "structure_is_from": "the Materials Project"}, {"formula": "PdAg3", "space_group": "P4/mmm", "share_of_atoms": 0.167, "formation_energy_eV_per_atom": -0.075, "structure_is_by_analogy": true}], "energy_above_that_mixture_meV_per_atom": 52}, "notes_on_the_results": {"notes": ["No lower state came from starting with parallel spins."]}, "run_times": {"relaxation_and_ground_state": ["The learned potential PET-MAD, first guess at the structure, which DFT may not use (8 atoms): 10 s on 4 vCPUs (AMD EPYC).", "r²SCAN single point, 5 runs (8 atoms): from 11 s (7×7×7 k-mesh, light settings) to 20 s (10×10×10 k-mesh) on 4 vCPUs (AMD EPYC), summing to 77 s.", "r²SCAN relaxation (8 atoms, 7×7×7 k-mesh, 5 steps): 18 s on 4 vCPUs (AMD EPYC).", "r²SCAN single point with band energies (8 atoms, 432 k-points, bands at 194 k-points): 32 s on 4 vCPUs (AMD EPYC).", "Together these used 9.1 vCPU-minutes."]}}